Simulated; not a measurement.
{"formula": "K2SnTe3O12", "space_group": "R-3m", "property": "spin–orbit splittings at the band edges", "method": {"name": "r²SCAN with spin–orbit coupling", "program": "dft", "known_error": "In our tests on 11 semiconductors with no atom heavier than tellurium, r²SCAN's split-off energies were typically 5% under the measured ones (in Carrier and Wei, arXiv:cond-mat/0403409), while its gaps are usually too narrow, and its spin splittings have had only one test against measurement (Sakano et al., arXiv:1205.3005)."}, "notes": ["The bands, and so the gap, were made self-consistent with spin–orbit coupling, with no atom moved.", "The crystal has an inversion, which with time reversal keeps every level twofold, so no band's spins are split.", "Coordinates of k are in the reciprocal axes of the conventional cell.", "The remaining notes are on the crystal's structure and ground state.", "The gap of an oxide of Zn, Cd, In or tetravalent Sn in r²SCAN is often half the real one."], "structure": {"cell": {"a": 7.216, "c": 17.542}, "sites": [["K", "6c", 0, 0, 0.3702], ["Sn", "3a", 0, 0, 0], ["Te", "9d", 0.5, 0, 0.5], ["O", "18h", 0.1316, 0.8684, 0.1878], ["O", "18h", 0.1386, 0.8614, 0.9384]], "relaxed_in": "r²SCAN", "starting_structure": "a guess, made by putting other elements into another crystal's structure, and relaxing or resizing it with learned potentials"}, "values": {"r²SCAN_gap_without_the_coupling_eV": 1.82, "r²SCAN_gap_with_the_coupling_eV": 1.83, "valence_top_at": "near k = (0.28, 0, 1.28)", "conduction_bottom_at": "Γ", "valence_spin_splitting_meV": 0, "valence_spin_splitting_coefficient_α_eV_Å": 0, "conduction_spin_splitting_meV": 0, "conduction_spin_splitting_coefficient_α_eV_Å": 0}, "ground_state": {"method": "r²SCAN", "program": "dft", "energy_above_hull_meV_per_atom": 0, "magnetic_order": "none"}, "notes_on_the_results": {"notes": ["Without the coupling, neither edge is a threefold level that lies clear of the other bands, so no split-off energy is given."]}, "run_times": {"this_property": ["r²SCAN+SOC single point with band energies (18 atoms, 50 k-points, with a search for the band edges over many further k-points): 18 s on 16 vCPUs (Intel Xeon)."]}}